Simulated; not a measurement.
{"formula": "Ca2Pd(PO4)2", "space_group": "C2/m", "property": "Bader charges", "method": {"name": "r²SCAN, with Bader's analysis of the density", "program": "our DFT code", "known_error": "In our tests on over 100 crystals, our DFT code's and VASP's mean charges of an element differed by 0.01 e in the median, and by about 0.3 e at most, in perchlorates, where our DFT code's match a calculation with all the electrons."}, "notes": ["Sites are numbered by element in the order of the structure's list, and are given only where an element's atoms differ by 0.05 e or more.", "A Bader charge is not an oxidation state: in a salt it's usually smaller, and in an alloy it also counts how the atoms share the space.", "Our own script averages the atoms' charges, and gives any maximum of the density on a bond between two like atoms of a non-metal or metalloid to those atoms.", "The remaining notes are on the crystal's structure and ground state.", "In our tests on compounds of Rh, Ir, Pd, Pt or Au with oxygen or a halogen, the gap in r²SCAN was typically 30 to 50% narrower than HSE06's, which may itself be too wide."], "values": {"mean_charges_e": {"Ca": 1.68, "Pd": 0.99, "P": 3.86, "O": -1.51}, "charges_of_unlike_sites_e": {"O1": -1.57, "O2": -1.57, "O3": -1.44}, "mean_basin_volumes_Å3": {"Ca": 12.4, "Pd": 19.4, "P": 2.8, "O": 14.9}}, "structure": {"cell": {"a": 11.203, "b": 5.095, "c": 6.298, "beta": 107.99}, "sites": [["Ca", "4i", 0.3349, 0, 0.2786], ["Pd", "2a", 0, 0, 0], ["P", "4i", 0.3465, 0, 0.7756], ["O", "4i", 0.2147, 0, 0.6108], ["O", "4i", 0.4478, 0, 0.6629], ["O", "8j", 0.1425, 0.258, 0.0656]], "relaxed_in": "r²SCAN", "starting_structure": "a calculated one, made by putting other elements into a structure from the Materials Project or the Crystallography Open Database and relaxing it with the learned potential PET-OMat"}, "ground_state": {"method": "r²SCAN", "program": "our DFT code", "energy_above_hull_meV_per_atom": 37, "magnetic_order": "none"}, "run_times": {"this_property": ["Our DFT code, r²SCAN single point with Bader charges (13 atoms, 240 k-points): 20 s on 4 vCPUs (AMD EPYC)."]}}